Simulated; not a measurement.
{"formula": "NiRuIr4", "space_group": "Pmmm", "property": "electric field gradients and quadrupole couplings", "method": {"name": "r²SCAN", "program": "our DFT code", "known_error": "These runs use our DFT code's usual PAW data, as the ground state did."}, "notes": ["The gradients are for atoms at rest. Vzz is the tensor's principal value of largest size. A coupling is the size of eQVzz/h, for the isotope's tabulated quadrupole moment Q (Stone, IAEA, INDC(NDS)-0833, 2021). A site's number counts its element's sites in the structure's order.", "Spin–orbit coupling is left out, which can move the gradients at and beside Ir. In our tests it moved some heavy elements' by next to nothing, and Bi's in Bi₂Se₃ by over half.", "The gradients are those of the magnetic state, whose order, uneven filling of the orbitals or slight distortion can give a site a gradient or an asymmetry that the structure's symmetry forbids. Where it makes a site's atoms differ, the largest is given. An NQR line leaves out the hyperfine field of that order, which would split it."], "caution": "Some of these results are doubtful; see the notes after them.", "structure": {"cell": {"a": 2.696, "b": 3.78, "c": 7.973}, "sites": [["Ni", "1a", 0, 0, 0], ["Ru", "1h", 0.5, 0.5, 0.5], ["Ir", "2q", 0, 0, 0.3305], ["Ir", "2t", 0.5, 0.5, 0.1614]], "relaxed_in": "r²SCAN", "starting_structure": "a calculated one from the Alexandria database"}, "values": {"sites": {"Ni": {"Vzz_1e21_V_per_m2": -2.88, "asymmetry": 0.32, "isotope": "61Ni", "quadrupole_coupling_size_MHz": 11.3, "highest_NQR_line_MHz": 5.74}, "Ru": {"Vzz_1e21_V_per_m2": 2.33, "asymmetry": 0.33, "isotope": "101Ru", "quadrupole_coupling_size_MHz": 25.9, "highest_NQR_line_MHz": 7.61}, "Ir1": {"Vzz_1e21_V_per_m2": -2.62, "asymmetry": 0.28, "Vzz_axis": "along b", "isotope": "191Ir", "quadrupole_coupling_size_MHz": 51.8, "highest_NQR_line_MHz": 26.2}, "Ir2": {"Vzz_1e21_V_per_m2": 5.26, "asymmetry": 0.96, "Vzz_axis": "along b", "isotope": "191Ir", "quadrupole_coupling_size_MHz": 104, "highest_NQR_line_MHz": 59.4}}}, "ground_state": {"method": "r²SCAN", "program": "our DFT code", "energy_above_hull_meV_per_atom": 39, "magnetic_order": "antiferromagnetic", "kind_of_order_is_decided_in_this_method": false}, "notes_on_the_results": {"notes": ["At Ir1, a coarser mesh of k-points changes the gradient by 6%.", "At Ir2, a coarser mesh of k-points changes the gradient by 6%.", "By Löwdin's projections in our DFT code, Ir1's d orbitals hold 7.82 electrons, and dxy + dx²−y² − (dxz + dyz)/2 − dz² is −0.01, with z along the axis of Vzz; Ir2's d orbitals hold 7.89 electrons, and dxy + dx²−y² − (dxz + dyz)/2 − dz² is −0.03, with z along the axis of Vzz. These counts move charge from anions to cations, so they compare only between sites with like neighbours, and to about 0.03 electron. A positive imbalance makes Vzz more positive, but uneven p orbitals, which aren't counted, often outweigh it.", "The gradient at Ir1 and Ir2 is less sure than the known error says.", "The gradient at Ni is less sure than the known error says. In our repeats of gradients over 0.3 × 10²¹ V/m² that passed our other checks, our DFT code's and VASP's sizes differed by over a quarter at 17 of 48 sites of Ni, against 4% of the sites of most other elements.", "At Ni and Ru, a coarser mesh of k-points may change the gradient by up to a quarter, or by 0.04 × 10²¹ V/m² where it is small.", "Where the asymmetry is near 1, Vzz's sign and axis say little.", "The remaining notes are on the crystal's structure and ground state.", "The magnetic order is undecided, since the lowest states are too close to rank with confidence. Only some starts reach its moments, and DFT often gives such a metal moments that the real one lacks, so this one's may not be real.", "We don't give the band gap with spin–orbit coupling, which is in doubt."]}, "run_times": {"this_property": ["Our DFT code, r²SCAN single point with electric field gradients, 3 runs (12 atoms, 1,152 k-points, spin-polarised): 66 s to 1.9 min each on 16 vCPUs (Intel Xeon), summing to 4.4 min.", "Our DFT code, r²SCAN search for the lowest filling of the orbitals with electric field gradients (12 atoms, 1,152 k-points, spin-polarised): 6.0 min on 16 vCPUs (Intel Xeon).", "Our DFT code, r²SCAN single point with electric field gradients on a coarser k-mesh as a check (12 atoms, 720 k-points, spin-polarised): 62 s on 16 vCPUs (Intel Xeon).", "Our DFT code, r²SCAN single point (12 atoms, 720 k-points, spin-polarised): 53 s on 16 vCPUs (AMD EPYC).", "Together these used 3.3 vCPU-hours."]}}